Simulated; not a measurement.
{"step": "Mo(CH2CHCH2)Cp(CO)* → MoCp(CO)* + CH2CHCH2*", "abbreviations": {"Cp": "cyclopentadienyl, C5H5"}, "face": "Mo(111)", "about": "Part of a network of reactions for the thermal atomic layer deposition of Mo on itself. The slab was cut from the crystal at rev-vdW-DF2's lattice (a = 3.149 Å), and is 9.7 Å thick, with its lowest 50% of atoms held. In rev-vdW-DF2 its surface energy is 8% above that of the lowest face that was tried, (110). In rev-vdW-DF2's tests of this slab with Cl, CO and an adatom, a finer k-mesh than the energies' moved an energy of adsorption by up to 0.03 eV (1.5%), a wider cell (where the site was the same) by 0.010 eV (0.6%), and more held layers by 0.06 eV (3.7%), where the percentages are of those energies' mean size.", "method": "Plane-wave PAW DFT in our DFT code. rev-vdW-DF2 made the structures and vibrations, from starts that learned potentials proposed, and r²SCAN+rVV10, optB88-vdW and RPBE are single points on those structures. optB88-vdW is close kin to rev-vdW-DF2, so their agreement shows little, and RPBE has no dispersion, so it binds large fragments too weakly. A star marks what is adsorbed. Each fragment is alone in its cell on a clean face, where a film that grows is crowded and rough. Energies are electronic, with no zero-point energy unless they say so. The slab is Mo108, with its lowest 54 atoms held, in a cell of 1.55 nm² by 27.5 Å, with a dipole correction. Its k-mesh is 2×2 shifted for structures and 2×2 shifted for energies, which are extrapolated from a Gaussian smearing of 0.2 eV. Each energy had a search for lower electronic states. rev-vdW-DF2's also tested for a magnet, and the other methods have spin only where it found one. Wavenumbers are with the slab held still, so by the reduced mass the stretch of a bond to one of its atoms is too low, by up to about half where that atom is much the lighter. Reactants and products are each at their lowest found, and apart, from runs that aren't among those timed here. Atoms count as bonded within 1.22 times the sum of their covalent radii plus 0.1 Å, and hollows of different stacking aren't told apart.", "search": "The learned potential PET-MAD began 32 scans, and refined the lowest, which it also tried at 24 other places. Another learned potential climbed from 32 copies of the lowest tops. DFT tried 3 of the lowest paths, and a lower one may exist. Moves between sites and conformers are taken to be faster than the step. One calculator jumped between all these structures, which is the likely cause of any warning on its trajectory's energy.", "known_errors": ["Against 15 barriers of small molecules on Ru, Rh, Ir and NiAl, derived from measurements (three are those of functionals that match molecular beams, one of them RPBE), the mean absolute error was 0.41 eV (46% of the mean size) in rev-vdW-DF2, 0.50 (55%) in r²SCAN+rVV10, 0.35 (39%) in optB88-vdW and 0.16 (18%) in RPBE. On average rev-vdW-DF2 put the 7 from the gas 0.56 eV (77%) too low, the 5 splittings on the surface 0.29 eV (31%) too low and the 3 recombinations 0.28 eV (22%) too high. In rev-vdW-DF2, 29 differences between them of over 0.2 eV (0.87 on average) were 58% off, and 86% had the right sign. So rev-vdW-DF2 missed our pass mark (0.2 eV and 25%, with differences under 50% off and 85% right in sign). RPBE met it. Trends between faces are barely tested. No measured case had a halogen, a precursor or a large ligand, or was on Mo or a silicide.", "In all 26 whole reactions that were checked against tabulated enthalpies (of metal halides, carbonyls and RuO₄), all four methods put the way from the gaseous precursor to the film too far uphill, by a mean 1.6 to 1.9 eV a molecule (47% to 57% of the mean size). Their spread doesn't show this error, and how it's shared among the steps is unknown.", "A random 162 steps were searched again on PET-MAD alone, about three times as hard and from another seed. In rev-vdW-DF2 its top was over 0.1 eV lower (about 14% of a typical barrier) in 24, and that much higher in 11. Only 10 of the lower ones were converged saddles that lead to the products, and those were at most 0.5 eV lower.", "As a test of the program alone, VASP made r²SCAN+rVV10 single points on the same structures for 1099 steps of smaller fragments without spin. Its barriers differed from our DFT code's by a mean 0.004 eV (0.6% of their mean size), and by at most 0.03."], "outcome": "The top is a saddle that was converged on DFT's forces, with a negative curvature along its mode. DFT relaxations from its two sides gave the structures before and after it. Those could stop at 0.05 eV/Å, so either may be a shelf and no true minimum.", "top_above_the_reactants_eV": {"rev-vdW-DF2": 0.43, "r²SCAN+rVV10": 0.49, "optB88-vdW": 0.39, "RPBE": 0.41, "range": "0.10 eV, 23% of their mean size (0.10 eV without RPBE)"}, "reaction_energy_eV": {"rev-vdW-DF2": -0.19, "r²SCAN+rVV10": -0.23, "optB88-vdW": -0.31, "RPBE": -0.53, "range": "0.34 eV, 108% of their mean size (0.12 eV without RPBE)", "signs": "agree"}, "rates": {"about": "By transition-state theory, at kT/h over the highest in free energy of the top and the two sides, with no tunnelling, diffusion or count of equivalent paths. Where two fragments meet, a constant is per site, and is to be multiplied by both coverages. The adsorbate's atoms vibrate harmonically on a rigid slab, with imaginary modes and those under 50 cm⁻¹ raised to that, which understates the entropy of what is loosely bound.", "°C": [200, 300, 400], "forward": {"rev-vdW-DF2_zero_point_change_to_the_top_eV": -0.1, "rev-vdW-DF2_prefactor_over_the_top_at_300_°C_per_s": "2.7e+13", "log10_rate_constant_per_s": {"rev-vdW-DF2": [9.9, 10.6, 11.1], "r²SCAN+rVV10": [9.2, 10.1, 10.7], "optB88-vdW": [10.3, 10.9, 11.4], "RPBE": [10.1, 10.7, 11.2], "range": [1.1, 0.8, 0.7], "range_without_RPBE": [1.1, 0.8, 0.7]}}, "backward": {"rev-vdW-DF2_zero_point_change_to_the_top_eV": -0.12, "rev-vdW-DF2_prefactor_over_the_top_at_300_°C_per_s": "7.3e+11", "log10_rate_constant_per_s": {"rev-vdW-DF2": [6.5, 7.5, 8.2], "r²SCAN+rVV10": [5.4, 6.6, 7.4], "optB88-vdW": [5.6, 6.8, 7.5], "RPBE": [3.1, 4.6, 5.7], "range": [3.4, 2.9, 2.5], "range_without_RPBE": [1.1, 0.9, 0.8]}}}, "in_rev-vdW-DF2": {"apart": {"Mo(CH2CHCH2)Cp(CO)*": "Mo to 7 Mo; C to 1 Mo (×6); H to 1 Mo (×2); C to 2 Mo (×2); O to 2 Mo", "MoCp(CO)*": "Mo to 7 Mo; C to 1 Mo (×6); O to 2 Mo", "CH2CHCH2*": "C to 1 Mo; C to 2 Mo (×2)"}, "along_the_path": {"before": {"eV_against_the_top_on_the_structures_mesh": -0.29, "parting_Mo1–C2_Å": 2.49, "bonded": "Mo to 7 Mo; C to 1 Mo (×4); C to 2 Mo (×4); H to 1 Mo; O to 2 Mo"}, "top": {"eV_against_the_top_on_the_structures_mesh": 0.0, "parting_Mo1–C2_Å": 3.02, "bonded": "Mo to 7 Mo; C to 1 Mo (×4); C to 2 Mo (×4); H to 1 Mo (×2); O to 2 Mo"}, "after": {"eV_against_the_top_on_the_structures_mesh": -0.78, "parting_Mo1–C2_Å": 3.32, "bonded": "Mo to 7 Mo; C to 1 Mo (×3); C to 2 Mo (×4); H to 1 Mo; C to 4 Mo; O to 1 Mo"}}, "at_the_top": {"bonds_to_the_slab_Å": {"Mo1–Mo(s)": [2.58, 2.62, 2.75, 2.84, 2.96, 3.11, 3.14], "C2–Mo(s)": [2.29], "C5–Mo(s)": [2.33], "C7–Mo(s)": [2.32, 2.58], "H8–Mo(s)": [2.14], "C10–Mo(s)": [2.38], "C12–Mo(s)": [2.53], "C16–Mo(s)": [2.54, 2.7], "C18–Mo(s)": [2.25, 2.44], "H19–Mo(s)": [2.12], "C20–Mo(s)": [2.09, 2.16], "O21–Mo(s)": [2.2, 2.26]}, "own_bonds_Å": {"C2–C5": 1.42, "C5–C7": 1.48, "Mo1–C12": 2.61, "C10–C12": 1.44, "Mo1–C14": 2.19, "C12–C14": 1.45, "Mo1–C16": 2.63, "C14–C16": 1.46, "C10–C18": 1.47, "C16–C18": 1.48, "Mo1–C20": 2.19, "C20–O21": 1.31}, "bader_charge_e": -2.28, "bader_charges_e": {"Mo1": 0.57, "C2": -0.25, "C5": -0.15, "C7": -0.32, "C10": -0.19, "C12": -0.21, "C14": -0.2, "C16": -0.22, "C18": -0.3, "C20": -0.04, "O21": -1.13}, "work_function_eV": {"clean": 4.27, "with_it": 3.93}, "d_band_centre_of_the_bonded_atoms_when_clean_eV": -0.15, "largest_move_of_a_slab_atom_Å": 0.22, "wavenumbers_cm-1": "52i 98 112 125 133 148 157 163 176 184 199 229 254 288 293 327 333 358 368 434 503 547 553 590 605 643 670 730 740 782 799 808 835 861 862 897 943 965 974 1011 1025 1056 1105 1141 1151 1194 1203 1263 1304 1306 1315 1360 1421 2541 2578 2913 2923 2971 3023 3055 3068 3077 3092", "structure_Å": "Mo1 0.00 0.00 1.01; C2 2.40 1.15 2.44; H3 2.11 2.18 2.69; H4 1.92 0.38 3.06; C5 3.71 0.87 1.95; H6 4.05 -0.17 1.98; C7 4.75 1.86 1.58; H8 5.76 1.48 1.94; H9 4.64 2.83 2.09; C10 -1.62 -2.82 1.82; H11 -1.71 -3.91 1.88; C12 -0.61 -2.06 2.50; H13 0.20 -2.51 3.08; C14 -1.12 -0.72 2.75; H15 -0.87 -0.10 3.62; C16 -2.36 -0.61 2.00; H17 -3.12 0.15 2.26; C18 -2.79 -1.97 1.57; H19 -3.78 -2.31 2.00; C20 -0.78 2.03 1.26; O21 -0.23 3.22 1.40; Mo(s) 0.02 -0.14 -1.57; Mo(s) 2.24 -1.41 -0.68; Mo(s) 0.02 2.42 -0.70; Mo(s) -2.25 -1.47 -0.56; Mo(s) 0.09 -2.71 0.16; Mo(s) -2.35 1.17 0.19; Mo(s) 2.23 1.08 0.16; Mo(s) 4.48 2.40 -0.66; Mo(s) 6.69 1.09 0.05; Mo(s) -4.55 -2.76 0.07; Mo(s) -0.05 4.98 0.08"}}, "notes": ["Whatever has over nine atoms other than H is in a wider cell than the rest. Each energy is taken against its own cell's clean slab.", "Past the top further bonds part, to give Mo(Cp)* + CH2CHCH2* + CO*, so the path doesn't end at the equation's products, and any backward rate follows only from detailed balance."], "doubts": ["Some of these results are doubtful; see the notes after them."], "notes_on_the_results": {"doubts": ["Mo(CH2CHCH2)Cp(CO)* has a ring that lies on the slab, and holds its Mo by only one carbon, so it's well on the way to splitting.", "MoCp(CO)* has a ring that lies on the slab, and holds its Mo by only one carbon, so it's well on the way to splitting."]}, "run_times": ["a search for a fragment's poses with the learned potential PET-MAD (129 atoms): 1,697 s on 16 vCPUs (AMD EPYC).", "a search for a step's saddles with the learned potential PET-MAD (129 atoms): 3,182 s on 16 vCPUs (AMD EPYC).", "rev-vdW-DF2 search for a saddle and its ends in our DFT code, with the learned potential PET-MAD choosing the steps (129 atoms): 4,679 s on 16 vCPUs (AMD EPYC).", "rev-vdW-DF2 relaxation of a slab in our DFT code (108 atoms): 110 s on 16 vCPUs (AMD EPYC).", "rev-vdW-DF2 single point on a slab in our DFT code, with a search for lower electronic states, 3 runs (108 to 129 atoms): 54 to 1,376 s each on 16 vCPUs (AMD EPYC, Intel Xeon).", "r²SCAN+rVV10 single point on a slab in our DFT code, with a search for lower electronic states, 2 runs (108 to 129 atoms): 330 to 1,398 s each on 16 vCPUs (Intel Xeon).", "optB88-vdW single point on a slab in our DFT code, with a search for lower electronic states, 2 runs (108 to 129 atoms): 64 to 167 s each on 16 vCPUs (AMD EPYC).", "RPBE single point on a slab in our DFT code, with a search for lower electronic states, 2 runs (108 to 129 atoms): 70 to 114 s each on 16 vCPUs (AMD EPYC, Intel Xeon).", "searches for saddles and their ends with a learned potential, and not DFT (129 atoms): 36 s on one shared H100.", "rev-vdW-DF2 force constants of an adsorbate by finite differences in our DFT code, 4 runs (129 atoms): 1,345 to 5,323 s each on 16 vCPUs (AMD EPYC, Intel Xeon)."]}